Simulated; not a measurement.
{"formula": "MnSc2S4", "space_group": "Fd-3m", "property": "phonon spectrum", "method": {"name": "harmonic phonons by finite displacements in r²SCAN", "program": "The DFT code for the forces and phonopy 4.13 for the interpolation, with our own scripts for the force constants and sums", "known_error": "In our tests of r²SCAN on magnetic insulators, mostly with a U, the highest optical frequency at Γ, without any longitudinal shift, was typically 1% from the measured one and at worst 35% (17 crystals), and the entropy, which lacks the spins' part, up to 22% too low (4)."}, "notes": ["The force constants are from frozen waves at 5 distinct wavevectors, on a superlattice that is at least 14 Å across.", "Its magnetic state has less symmetry than its space group, as has any distortion that comes with it, which can split modes, and where it makes two kinds of one named point, the softer is listed.", "The LO–TO splitting is from Born charges and ε∞ found by perturbation theory with PBEsol+U, on the crystal as relaxed in PBEsol+U, with a U of 3.9 eV on Mn, so the longitudinal modes and the highest frequency are less sure than the rest.", "The optical frequencies at Γ are without the shift of the longitudinal modes.", "The sums over the modes are given whether or not the crystal survives to each temperature, and leave out anharmonicity, thermal expansion and the spins' part.", "An instability between the calculated wavevectors could be missed, as could a weak one to a uniform strain.", "The Debye temperature is that of a Debye spectrum with the same mean frequency, and can lie far from the usual one, which rests on the sound waves.", "The dispersion's lines are in the reciprocal axes of the conventional cell, and run from Γ up to the wave that doubles the primitive cell. A point with * is interpolated, which is least sure for the lowest branches, and can make a real mode imaginary. At ζ = 0 the longitudinal modes have their shift for that direction. The moments make some equivalent directions unlike. Each line is only one of those, and its indices don't say which.", "The remaining notes are on the crystal's structure and ground state.", "r²SCAN can choose the wrong magnetic order, or give one to a crystal that really has none."], "caution": "The crystal's structure or ground state is in some doubt; see the notes after the results.", "values": {"has_imaginary_modes": false, "highest_frequency_cm-1": 390, "optical_frequencies_at_gamma_cm-1": [96, 96, 96, 118, 118, 119, 140, 140, 140, 150, 150, 203, 203, 203, 211, 211, 232, 232, 232, 239, 240, 240, 258, 258, 258, 265, 265, 265, 266, 266, 285, 316, 316, 316, 338, 338, 339, 353, 363], "highest_longitudinal_frequency_at_gamma_cm-1": 388, "frequencies_at_zone_boundary_cm-1": {"L": [61, 61, 87, 87, 90, 120, 120, 121, 136, 136, 144, 164, 175, 178, 178, 208, 208, 211, 211, 212, 234, 234, 234, 245, 245, 256, 256, 259, 261, 261, 277, 277, 287, 312, 312, 313, 318, 318, 336, 342, 362, 390], "X": [79, 80, 84, 85, 124, 124, 126, 126, 127, 127, 159, 160, 167, 167, 193, 193, 208, 208, 215, 215, 233, 233, 239, 240, 248, 248, 255, 255, 255, 255, 291, 291, 308, 308, 314, 314, 322, 322, 344, 345, 350, 350]}, "dispersion_cm-1": {"(ζ, 0, 0)": {"ζ = 0": [0, 0, 0, 96, 96, 96, 118, 119, 119, 140, 140, 140, 150, 150, 203, 203, 203, 211, 211, 232, 232, 239, 240, 240, 256, 258, 258, 265, 265, 265, 266, 266, 285, 298, 316, 316, 316, 338, 338, 353, 363, 388], "ζ = 1/2*": [53, 53, 90, 92, 92, 107, 118, 125, 125, 126, 142, 146, 146, 175, 205, 205, 207, 209, 216, 235, 235, 243, 243, 244, 246, 247, 247, 247, 260, 263, 277, 277, 290, 303, 313, 313, 332, 333, 333, 353, 356, 376], "ζ = 1": [79, 80, 84, 85, 124, 124, 126, 126, 127, 127, 159, 160, 167, 167, 193, 193, 208, 208, 215, 215, 233, 233, 239, 240, 248, 248, 255, 255, 255, 255, 291, 291, 308, 308, 314, 314, 322, 322, 344, 345, 350, 350]}, "(ζ, ζ, 0)": {"ζ = 0": [0, 0, 0, 96, 96, 96, 118, 119, 119, 140, 140, 140, 150, 150, 203, 203, 203, 211, 211, 232, 232, 239, 240, 240, 256, 258, 258, 265, 265, 265, 266, 266, 285, 298, 316, 316, 316, 338, 338, 353, 363, 388], "ζ = 1/2*": [57, 76, 89, 96, 99, 118, 121, 122, 124, 125, 139, 155, 166, 182, 199, 204, 207, 210, 213, 221, 224, 234, 242, 242, 245, 252, 256, 258, 258, 262, 277, 281, 296, 297, 313, 318, 321, 324, 338, 348, 357, 379], "ζ = 1": [79, 80, 84, 85, 124, 124, 126, 126, 127, 127, 159, 160, 167, 167, 193, 193, 208, 208, 215, 215, 233, 233, 239, 240, 248, 248, 255, 255, 255, 255, 291, 291, 308, 308, 314, 314, 322, 322, 344, 345, 350, 350]}, "(ζ, ζ, ζ)": {"ζ = 0": [0, 0, 0, 96, 96, 96, 118, 119, 119, 140, 140, 140, 150, 150, 203, 203, 203, 211, 211, 232, 232, 239, 240, 240, 256, 258, 258, 265, 265, 265, 266, 266, 285, 298, 316, 316, 316, 338, 338, 353, 363, 388], "ζ = 1/4*": [39, 39, 87, 93, 96, 96, 121, 121, 128, 130, 130, 138, 167, 167, 205, 206, 207, 212, 212, 228, 233, 233, 237, 246, 246, 253, 253, 262, 262, 263, 270, 271, 284, 302, 314, 314, 330, 330, 330, 354, 358, 389], "ζ = 1/2": [61, 61, 87, 87, 90, 120, 120, 121, 136, 136, 144, 164, 175, 178, 178, 208, 208, 211, 211, 212, 234, 234, 234, 245, 245, 256, 256, 259, 261, 261, 277, 277, 287, 312, 312, 313, 318, 318, 336, 342, 362, 390]}}, "density_of_states": {"bin_width_cm-1": 20, "percent_of_modes": [0, 0, 1, 3, 7, 4, 10, 3, 5, 3, 11, 8, 15, 4, 5, 8, 5, 6, 1, 1]}, "mean_frequency_cm-1": 220, "mean_frequency_by_element_cm-1": {"Mn": 162, "Sc": 209, "S": 240}, "debye_temperature_of_the_mean_frequency_K": 422, "widest_gap_cm-1": 0, "zero_point_energy_meV_per_atom": 40.9, "vibrational_free_energy_meV_per_atom": {"50 K": 41, "100 K": 38, "200 K": 25, "298 K": 1, "600 K": -112, "1000 K": -321}, "vibrational_entropy_J_per_K_mol_atoms": {"50 K": 1.8, "100 K": 7.2, "200 K": 18.6, "298 K": 27.1, "600 K": 43.6, "1000 K": 56.1}, "isochoric_heat_capacity_J_per_K_mol_atoms": {"50 K": 4.2, "100 K": 12.1, "200 K": 20.0, "298 K": 22.5, "600 K": 24.3, "1000 K": 24.7}, "isochoric_specific_heat_at_298_K_J_per_g_K": 0.576, "mean_on_site_force_constant_N_per_m": {"Mn": 102, "Sc": 136, "S": 120}, "rms_displacement_along_one_axis_at_298_K_Å": {"Mn": 0.097, "Sc": 0.093, "S": 0.092}, "rms_displacement_along_one_axis_at_0_K_Å": {"Mn": 0.048, "Sc": 0.048, "S": 0.051}}, "structure": {"origin_choice": 2, "cell": {"a": 10.605}, "sites": [["Mn", "8a", 0.125, 0.125, 0.125], ["Sc", "16d", 0.5, 0.5, 0.5], ["S", "32e", 0.2566, 0.2566, 0.2566]], "relaxed_in": "r²SCAN", "starting_structure": "a measured one from the Crystallography Open Database"}, "ground_state": {"method": "r²SCAN", "program": "dft", "energy_above_hull_meV_per_atom": 0, "magnetic_order": "antiferromagnetic"}, "notes_on_the_results": {"notes": ["The zone's boundary is listed only where a wave doubles the cell. The softest mode there has 46% of its kinetic energy on S, 39% on Sc and 14% on Mn, and moves the atoms mostly across the wavevector.", "The spectrum has no gap wider than 6 cm⁻¹.", "The forces are those of its calculated antiferromagnetic order at 0 K.", "The remaining notes are on the crystal's structure and ground state.", "Without a U, the gap in r²SCAN of a compound with moments on an open d shell can be several times too narrow."]}, "run_times": {"this_property": ["r²SCAN single point, 66 runs (spin-polarised): from 29 s (28 atoms, 64 k-points) to 4.0 min (56 atoms, 32 k-points) on 16 vCPUs (AMD EPYC), summing to 2.6 h.", "PBEsol+U single point, 2 runs (28 atoms, spin-polarised): 16 s (3×3×3 k-mesh) and 86 s (64 k-points) on 4 vCPUs.", "PBEsol+U relaxation (28 atoms, 3×3×3 k-mesh, spin-polarised, 5 steps): 4 s on one H100 GPU.", "PBEsol+U single point with band energies, 2 runs (28 atoms, 64 k-points, spin-polarised): 87 s (bands at 4 k-points) and 1.8 min (bands at 42 k-points) on 4 vCPUs (Intel Xeon).", "PBEsol+U DFPT permittivity and Born charges with their ground state (28 atoms, 36 k-points, 384-point k-mesh for the field's response in a reduced basis, spin-polarised): 4.6 min on one H100 GPU.", "phonopy, phonon spectrum and thermal properties from given force constants (14 atoms): 4 s on 4 vCPUs (AMD EPYC).", "phonopy, phonon density of states from given force constants (14 atoms): 3 s on 4 vCPUs (AMD EPYC).", "phonopy, phonon dispersion from given force constants (14 atoms): 3 s on 4 vCPUs (AMD EPYC).", "Together these used 41 vCPU-hours and 4.7 min of an H100."]}}